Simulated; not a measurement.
{"formula": "TiVP", "space_group": "Pnma", "property": "surface energy and work function", "of": {"face": "(0 0 1)", "termination": "Ti, with P at 0.21 Å beneath it as cut"}, "method": {"name": "r²SCAN on a slab", "program": "dft", "known_error": "In our r²SCAN tests, work functions were 0.2 eV too low on average and up to 0.7 (37 faces of 16 crystals), and five elements' mean surface energies within 21% of measurement; compounds' are untested."}, "notes": ["The surface stress is rough: in our test on one face of a metal, it went from 0.8 to 1.9 N/m with the mesh and the thickness.", "The cut breaks 28.4 Ti–V (2.90 to 3.04 Å), 18.9 Ti–P (2.57 Å), 9.5 Ti–Ti (3.41 Å) and 9.5 V–P (2.42 Å) bonds per nm², for the two new faces together.", "The slab is bare and stoichiometric. A learned potential (PET-OMat) chose its cut and starting positions, from which r²SCAN relaxed it. A reconstruction may have been missed, and no other thickness was tried."], "structure": {"cell": {"a": 6.332, "b": 3.34, "c": 7.632}, "sites": [["Ti", "4c", 0.0439, 0.25, 0.1677], ["V", "4c", 0.1329, 0.25, 0.5591], ["P", "4c", 0.2534, 0.25, 0.8601]], "relaxed_in": "r²SCAN", "starting_structure": "a calculated one from the Materials Project", "slab": {"atoms": 24, "thickness_A": 15.3, "surface_cell": {"a": 3.34, "b": 6.33, "gamma": 90.0}}}, "values": {"surface_energy_J_per_m2": 2.54, "work_function_eV": 4.12, "tensile_surface_stress_averaged_over_directions_N_per_m": 1.4, "outer_atoms_move_out_from_slab_middle_A": {"Ti": -0.2}}, "ground_state": {"method": "r²SCAN", "program": "dft", "energy_above_hull_meV_per_atom": 0, "magnetic_order": "none"}, "run_times": {"this_property": ["The learned potential PET-OMat, first guess at the structure, which DFT may not use (12 atoms): 8 s on 4 vCPUs (AMD EPYC).", "The learned potential PET-OMat, screening and relaxations of candidate slabs, 3 runs (at most 112 atoms): from 34 s (1 face) to 4.9 min (14 faces) on 16 vCPUs (AMD EPYC), summing to 6.0 min.", "r²SCAN relaxation in a fixed cell, 3 runs (cell with vacuum, 6 steps): from 52 s (60 atoms, 20 k-points) to 87 s (48 atoms, 30 k-points) on 16 vCPUs, summing to 3.3 min.", "r²SCAN relaxation in a fixed cell (24 atoms, 66 k-points, cell with vacuum, 4 steps): 88 s on 4 vCPUs (Intel Xeon 6975P-C).", "r²SCAN single point, 4 runs: from 55 s (12 atoms, 1,377 k-points) to 3.6 min (60 atoms, 48 k-points, cell with vacuum) on 4 vCPUs, summing to 10 min.", "r²SCAN single point, 4 runs: from 15 s (12 atoms, 1,496 k-points) to 94 s (48 atoms, 72 k-points, cell with vacuum) on 16 vCPUs, summing to 3.2 min.", "Together these used 4.1 vCPU-hours.", "These runs were for 4 cuts of its faces together."]}}